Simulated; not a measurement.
{"property": "formation energy and charge levels of a defect in a 2D semiconductor or insulator", "host": "monolayer MoS₂ (2H)", "formula": "MoS2", "defect": "the atoms of NO on a site of S", "symbol": "NO_S", "series": ["Groups on a site of S, in monolayer MoS₂, with what is put in changing", "Monolayers with NO on the site of an anion, with the host changing"], "method": "Plane-wave PAW DFT in our DFT code, on a free-standing monolayer that repeats only in its plane, with no symmetry and no vibrations. r²SCAN+rVV10 made 83 rough relaxations in a cell of 48 sites at one k-point, from different sites, remade bonds, random moves and net spins, and from the lowest neutral shapes among 120 relaxations in the learned potential PET-MAD and in another. r²SCAN+rVV10 relaxed the lowest few at each charge in the main cell of 108 sites at Γ, and HSE06, which has no dispersion here, relaxed the lowest few of those, and each charge's shape at the next. r²SCAN+rVV10 also tried HSE06's lowest. rev-vdW-DF2 relaxed only r²SCAN+rVV10's lowest, or failing that HSE06's. Each of these three functionals has its own lattice, which is held. Forces were brought under 0.025 eV/Å. The charges from −2 to +2 were tried. The screened hybrid is a single point on HSE06's structure. It is r²SCAN with a share of exact exchange that follows the sheet's calculated screening, from 6% at short range to 100% at long range. Spin–orbit coupling is only in the values that name it, which are single points with any moment along the normal. Each listed charge's lowest state in the main cell was tested by our DFT code's search for lower electronic states. A charged cell is corrected to a lone defect by our own form of the dielectric-slab correction (after Komsa and others, Phys. Rev. X 4, 031044), with r²SCAN+rVV10's static polarisabilities and the far atoms' potentials. The large cell has 243 sites.", "lab_check_and_known_error": "This kind missed its lab check for levels, sites and ionisation energies, and passed it for the type of doping. The levels were measured by tunnelling in Mo and W dichalcogenides on substrates, while these sheets are free, and are themselves uncertain by 0.1 to 0.35 eV. With spin–orbit shifts added, HSE06's one-electron levels missed 21 measured depths by 0.30 eV on average (14% of the gap, against a mark of 10%), mostly by being shallower, and ordered 87% of clearly different pairs rightly. Its charge transition levels missed 12 by 0.29 eV (15%), the screened hybrid's by 0.27 (14%), and both ordered only 55% rightly. HSE06 had the measured type of doping in 24 of 26 cases, and the site, shape or spin in 10 of 14, some of them measured on thicker crystals, and two hosts' ionisation energies missed by 3% on average. Before doubtful measurements were set aside those were 25 of 29, 10 of 15 and, for three hosts, 6%. No formation energy was checked against a measurement. In r²SCAN+rVV10, and mostly in Mo and W dichalcogenides, a cell about twice as large moved formation energies and levels by 0.02 eV on average (under 1% of the mean energy or gap), though a shallow carrier's can move by 0.2. In that functional VASP repeated 49 formation energies to 0.02 eV on average (0.7% of their mean size), and 99 levels to under 0.01 eV (0.3% of the gap). In 59 cases from across this kind, a search with three times the starts found an HSE06 state that was over 0.1 eV lower (4% of a typical gap) at 10 of 195 charges, by up to 0.85 eV, though at none in a Mo or W dichalcogenide.", "definitions": "A defect counts as named while its guests stay near their sites and no other atom leaves its own by most of a bond. Other defects of the same atoms, such as swaps, weren't searched in full. Charge transition levels are thermodynamic, between the lowest shapes and spins found at each charge, and include the weakly screened energy of charging a sheet in vacuum. Of the band gaps, only the screened hybrid's and G₀W₀'s have that energy too, so a level just beyond another method's edge (a negative depth) can be inside a free sheet's gap. The screened hybrid's depths can be a few tenths of an eV too large, as its gap is mostly wider than G₀W₀'s and lacks spin–orbit coupling. A substrate or a dielectric would narrow the gap, and make donors and acceptors shallower. A carrier spreads over the cell if its mean weight on the outer half of the atoms is over 60% of that on all. A charge that is only such a carrier isn't counted, and a method that doesn't hold a charge has no value for its levels. A defect that is positive at mid-gap acts as a donor, and one that is negative as an acceptor, while a neutral one may still be a deep trap. There two charges are given where a level lies within 0.1 eV, and a neutral defect's spread carrier counts as given up. The screening length is 2π times the in-plane polarisability. One-electron levels are Kohn–Sham eigenvalues above that method's valence band, aligned by the far atoms with no charge correction. They're among the ten bands on either side of the last filled one, less those that spread over the cell. Without spin or spin–orbit coupling each holds two electrons. HSE06's solid reservoirs have r²SCAN+rVV10's cells, which are scaled to its own minimum unless they hold layers, chains or molecules. In a limit that is rich in one of the host's elements, the monolayer sets the other's, and no further compound is considered. A method in which the monolayer is unstable against its elements has no such limits. Heights count from the bent sheet, and nearest atoms are in Å from the defect's middle, with z along the normal. Moments are Hirshfeld's. A small v is a vacancy.", "notes": ["At −1 the NO has parted, so that level joins two forms.", "NO_S(+1) is counted, in r²SCAN+rVV10 and the runs that start from it, with another shape. There: One N lies 0.67 Å inwards from a site of S, with 3 Mo at 1.96 (×2) and 1.99 Å. One O lies 1.36 Å beyond the sheet's outer plane of atoms, in line with a site of S along the normal, with 1 S at 1.47 Å.", "At the charge +2, r²SCAN+rVV10 didn't hold a further hole at the defect.", "At the charge -2, r²SCAN+rVV10 didn't hold a further electron at the defect."], "host_values": {"lattice_constants_Å": {"HSE06": [3.15], "r²SCAN+rVV10": [3.172], "rev-vdW-DF2": [3.17]}, "bonds_in_HSE06_Å": {"Mo–S": [2.39]}, "band_gap_eV": {"HSE06": 2.22, "screened hybrid": 2.75, "r²SCAN+rVV10": 1.77, "rev-vdW-DF2": 1.73, "r²SCAN+rVV10 with spin–orbit coupling": 1.73, "G₀W₀ from r²SCAN, on HSE06's structure": 2.49}, "valence_band_from_the_vacuum_eV": {"HSE06": -6.38, "screened hybrid": -6.66, "r²SCAN+rVV10": -6.16, "rev-vdW-DF2": -6.16, "r²SCAN+rVV10 with spin–orbit coupling": -6.12}, "static_screening_length_in_r²SCAN+rVV10_Å": 42.2, "formation_energy_eV_per_formula_unit": {"HSE06": -2.92, "r²SCAN+rVV10": -2.78, "rev-vdW-DF2": -2.68}}, "formation_energy_when_neutral_eV": {"from N₂ gas, O₂ gas and α-S": {"HSE06": 1.79, "r²SCAN+rVV10": 1.27, "rev-vdW-DF2": 1.15, "r²SCAN+rVV10 in the large cell": 1.27}, "on the two limits": "They are lower bounds, since a guest's own compounds with the host's elements may form first, which can raise them by several eV.", "Mo-rich, with N from N₂ gas and O from O₂ gas": {"HSE06": 0.33, "r²SCAN+rVV10": -0.12, "rev-vdW-DF2": -0.18}, "S-rich, with N from N₂ gas and O from O₂ gas": {"HSE06": 1.79, "r²SCAN+rVV10": 1.27, "rev-vdW-DF2": 1.15}}, "charge_with_the_Fermi_level_at_mid_gap": {"HSE06": "0", "screened hybrid": "0 or -1", "r²SCAN+rVV10": "0 or -1", "rev-vdW-DF2": "0"}, "charges_stable_within_the_gap": {"HSE06": [0, -1], "screened hybrid": [1, 0, -1]}, "charge_transition_levels": [{"transition": "(+1/0)", "caution": "Some of these results are doubtful; see the notes after them.", "from_the_vacuum_eV": {"HSE06": -6.41, "screened hybrid": -6.45, "r²SCAN+rVV10": -6.32, "rev-vdW-DF2": -6.36, "r²SCAN+rVV10 with spin–orbit coupling": -6.32, "r²SCAN+rVV10 in the large cell": -6.31}, "above_the_valence_band_eV": {"HSE06": -0.03, "screened hybrid": 0.21, "r²SCAN+rVV10": -0.16, "rev-vdW-DF2": -0.2, "r²SCAN+rVV10 with spin–orbit coupling": -0.19, "r²SCAN+rVV10 in the large cell": -0.15}, "below_the_conduction_band_eV": {"HSE06": 2.25, "screened hybrid": 2.55, "r²SCAN+rVV10": 1.93, "rev-vdW-DF2": 1.93, "r²SCAN+rVV10 with spin–orbit coupling": 1.92, "r²SCAN+rVV10 in the large cell": 1.92}, "notes_on_the_results": {"caution": ["At the charge +1, r²SCAN+rVV10 has another shape or spin than HSE06, and rev-vdW-DF2 starts from that. In that shape the group has parted. At the charge +1 the same atoms were 0.3 eV lower as another defect, in r²SCAN+rVV10's rough search, which isn't counted."]}}, {"transition": "(0/-1)", "caution": "Some of these results are doubtful; see the notes after them.", "from_the_vacuum_eV": {"HSE06": -5.13, "screened hybrid": -5.19, "r²SCAN+rVV10": -5.19, "rev-vdW-DF2": -5.19, "r²SCAN+rVV10 with spin–orbit coupling": -5.19, "r²SCAN+rVV10 in the large cell": -5.2}, "above_the_valence_band_eV": {"HSE06": 1.24, "screened hybrid": 1.47, "r²SCAN+rVV10": 0.97, "rev-vdW-DF2": 0.97, "r²SCAN+rVV10 with spin–orbit coupling": 0.93, "r²SCAN+rVV10 in the large cell": 0.96}, "below_the_conduction_band_eV": {"HSE06": 0.98, "screened hybrid": 1.28, "r²SCAN+rVV10": 0.8, "rev-vdW-DF2": 0.75, "r²SCAN+rVV10 with spin–orbit coupling": 0.79, "r²SCAN+rVV10 in the large cell": 0.8}, "notes_on_the_results": {"caution": ["In HSE06 at the charge -1 the group has parted, so this level includes breaking its bond."]}}], "agreement_of_the_methods": "HSE06, r²SCAN+rVV10 and rev-vdW-DF2 agree on the sign of the formation energy from the elements, and span 0.64 eV, or 36% of the largest. HSE06, screened hybrid, r²SCAN+rVV10 and rev-vdW-DF2 agree on its charge at mid-gap, though a level lies close to there. From the vacuum, the 4 functionals' (+1/0) levels span 0.13 eV, or 6% of HSE06's gap. From the vacuum, the 4 functionals' (0/-1) levels span 0.06 eV, or 3% of HSE06's gap.", "states": [{"charge": 1, "method": "HSE06", "net_spin_μB": 0, "structure": "One N lies 0.51 Å inwards and 0.15 Å sideways from a site of S, with 1 O at 1.27 Å and 3 Mo at 2.06 (×2) and 2.10 Å. One O lies 0.47 Å outwards and 0.64 Å sideways from a site of S, with 1 N at 1.27 Å and 1 Mo at 2.19 Å.", "Bader_charges_e": ["N -0.50", "O -0.51"], "one_electron_levels_in_the_gap_eV": {"HSE06": ["1.25: empty, 44% on Mo, 33% on S, 13% on O, 10% on N"], "r²SCAN+rVV10 with spin–orbit coupling": ["0.28 (×2): empty"]}, "charge_correction_eV": 0.74, "nearest_atoms": ["N 0.35 -0.20 1.03", "O -0.35 0.20 2.02", "Mo 0.23 -1.94 -0.06", "Mo 1.79 0.77 -0.06", "Mo -1.29 0.75 0.12", "S 0.19 -0.11 -1.63", "S -1.37 2.68 1.56", "S -3.01 -0.16 1.56", "S 1.79 -2.83 1.51", "S 3.35 -0.13 1.51", "S 1.78 2.56 1.54", "S -1.32 -2.82 1.54", "Mo 3.36 -1.94 -0.05"], "next_states_found": [{"higher_by_eV": {"HSE06": 0.11}, "net_spin_μB": 2, "structure": "One N lies 0.35 Å inwards from a site of S, with 1 O at 1.21 Å and 3 Mo at 2.18 Å. One O lies 0.86 Å outwards from a site of S, with 1 N at 1.21 Å."}, {"higher_by_eV": {"HSE06": 0.14}, "net_spin_μB": 0, "structure": "One N lies 0.68 Å inwards from a site of S, with 3 Mo at 1.94, 1.96 and 1.98 Å. One O lies 1.35 Å beyond the sheet's outer plane of atoms, in line with a site of S along the normal, with 1 S at 1.46 Å."}]}, {"charge": 0, "method": "HSE06", "net_spin_μB": 1, "structure": "One N lies 0.40 Å inwards and 0.08 Å sideways from a site of S, with 1 O at 1.25 Å and 3 Mo at 2.12 (×2) and 2.19 Å. One O lies 0.84 Å outwards and 0.05 Å sideways from a site of S, with 1 N at 1.25 Å.", "largest_moments_μB": ["O 0.51", "Mo 0.29", "N 0.14"], "Bader_charges_e": ["N -0.49", "O -0.40"], "one_electron_levels_in_the_gap_eV": {"HSE06": ["1.43: down, empty, 38% on Mo, 35% on O, 18% on S, 10% on N"], "r²SCAN+rVV10 with spin–orbit coupling": ["0.08: filled", "0.70: empty"]}, "nearest_atoms": ["N 0.05 -0.03 1.11", "O -0.05 0.03 2.35", "Mo -0.02 -1.78 -0.08", "Mo 1.53 0.91 -0.08", "Mo -1.56 0.90 -0.06", "S -0.02 0.01 -1.66", "S 1.53 -2.68 1.50", "S 3.09 0.01 1.50", "S 1.54 2.69 1.51", "S -1.56 -2.68 1.51", "S -1.56 2.70 1.51", "S -3.12 0.00 1.51"], "next_states_found": [{"higher_by_eV": {"HSE06": 0.13}, "net_spin_μB": 1, "structure": "One N lies 0.62 Å inwards from a site of S, with 3 Mo at 1.99 Å. One O lies 1.36 Å beyond the sheet's outer plane of atoms, in line with a site of S along the normal, with 1 S at 1.46 Å."}]}, {"charge": -1, "method": "HSE06", "net_spin_μB": 0, "structure": "One N lies 0.56 Å inwards from a site of S, with 3 Mo at 2.00 Å. One O lies 1.37 Å beyond the sheet's outer plane of atoms, in line with a site of S along the normal, with 1 S at 1.47 Å.", "Bader_charges_e": ["N -1.17", "O -1.26"], "one_electron_levels_in_the_gap_eV": {"HSE06": ["0.52: filled, 46% on Mo, 32% on S, 20% on N"], "r²SCAN+rVV10 with spin–orbit coupling": ["0.50 (×2): filled"]}, "charge_correction_eV": 0.83, "nearest_atoms": ["N -0.78 -1.35 0.92", "O 0.78 1.35 2.85", "S 0.77 1.32 1.38", "Mo -0.79 -3.05 -0.11", "Mo -2.26 -0.48 -0.11", "Mo 0.71 -0.51 -0.13", "S -0.80 -1.35 -1.81", "S 2.29 -1.33 1.49", "S -2.32 1.32 1.49", "S -3.85 -1.33 1.49", "S 0.75 -4.00 1.49", "S -2.31 -4.00 1.49", "S 3.92 1.38 1.52", "S -0.78 4.09 1.52", "S 2.36 4.10 1.52", "Mo 2.40 2.31 -0.05", "Mo -0.80 2.31 -0.07"], "next_states_found": [{"higher_by_eV": {"HSE06": 0.16}, "net_spin_μB": 0, "structure": "One N lies 0.39 Å inwards from a site of S, with 1 O at 1.24 Å and 3 Mo at 2.15 Å. One O lies 0.85 Å outwards from a site of S, with 1 N at 1.24 Å."}]}], "lowest_neutral_shapes_of_the_search": [{"method": "r²SCAN+rVV10, roughly, in the small cell", "above_the_lowest_eV": 0.0, "net_spin_μB": 1, "structure": "One N lies 0.40 Å inwards and 0.08 Å sideways from a site of S, with 1 O at 1.25 Å and 3 Mo at 2.13 (×2) and 2.22 Å. One O lies 0.84 Å outwards from a site of S, with 1 N at 1.25 Å."}, {"method": "r²SCAN+rVV10, roughly, in the small cell", "above_the_lowest_eV": 0.05, "net_spin_μB": 1, "structure": "One N lies 0.61 Å inwards from a site of S, with 3 Mo at 2.00 (×2) and 2.01 Å. One O lies 1.38 Å beyond the sheet's outer plane of atoms, in line with a site of S along the normal, with 1 S at 1.47 Å."}, {"method": "r²SCAN+rVV10, roughly, in the small cell", "above_the_lowest_eV": 1.07, "net_spin_μB": 1, "structure": "One N lies 0.61 Å inwards and 0.14 Å sideways from a site of S, with 3 Mo at 1.98 (×2) and 2.00 Å. One O lies 0.39 Å beyond the sheet's outer plane of atoms, with 1 S at 1.57 Å and 1 Mo at 2.11 Å. Of the host's atoms, these have drawn apart: Mo–S from 2.40 to 3.04 Å."}], "run_times": ["r²SCAN+rVV10 single point in our DFT code (48 atoms): 16 s on 4 vCPUs (AMD EPYC).", "r²SCAN+rVV10 rough relaxations of the search, up to eight in turn, in our DFT code, 15 runs (49 atoms): 80 to 3,121 s each on 4 vCPUs (AMD EPYC, Intel Xeon).", "relaxations with a learned potential, and not DFT (49 atoms): 8 s on one shared H100.", "relaxations with the learned potential PET-MAD, and not DFT (49 atoms): 76 s on 16 vCPUs (Intel Xeon).", "r²SCAN+rVV10 single point in our DFT code, 5 runs (108 to 109 atoms): 28 to 111 s each on 16 vCPUs (AMD EPYC, Intel Xeon).", "r²SCAN+rVV10 relaxation in our DFT code, 11 runs (109 atoms): 73 to 470 s each on 16 vCPUs (AMD EPYC, Intel Xeon).", "HSE06 single point in our DFT code (108 atoms): 13 s on one H200.", "HSE06 relaxation in our DFT code, 7 runs (109 atoms): 14 to 39 s each on one H200.", "HSE06 relaxation in our DFT code, 2 runs (109 atoms): 140 to 1,182 s each on 16 vCPUs (AMD EPYC, Intel Xeon).", "HSE06 search for a lower electronic state in our DFT code (109 atoms): 1,194 s on 32 vCPUs (Intel Xeon).", "r²SCAN+rVV10 search for a lower electronic state in our DFT code, 6 runs (109 atoms): 138 to 886 s each on 16 vCPUs (AMD EPYC, Intel Xeon).", "screened hybrid single point in our DFT code (108 atoms): 24 s on one H200.", "screened hybrid single point with a search for a lower electronic state in our DFT code (109 atoms): 928 s on 32 vCPUs (Intel Xeon).", "rev-vdW-DF2 single point in our DFT code (108 atoms): 30 s on 16 vCPUs (AMD EPYC).", "rev-vdW-DF2 relaxation with a search for a lower electronic state in our DFT code, 3 runs (109 atoms): 91 to 337 s each on 16 vCPUs (AMD EPYC).", "r²SCAN+rVV10 spin–orbit single point in our DFT code (108 atoms): 11 s on one H200.", "r²SCAN+rVV10 spin–orbit single point with a search for a lower electronic state in our DFT code, 3 runs (109 atoms): 17 to 37 s each on one H200.", "r²SCAN+rVV10 single point in our DFT code (243 atoms): 13 s on one H100.", "r²SCAN+rVV10 relaxation in our DFT code, 3 runs (244 atoms): 15 to 26 s each on one H200.", "HSE06 search for a lower electronic state in our DFT code, 2 runs (109 atoms): 57 to 60 s each on one H200.", "screened hybrid single point with a search for a lower electronic state in our DFT code, 2 runs (109 atoms): 38 to 94 s each on one H200."]}